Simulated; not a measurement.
{"formula": "Cs2LiY(BH4)6", "space_group": "Fm-3", "property": "electronic permittivity and Born charges", "method": {"name": "HSE06 perturbation theory, with the ions held, on the structure from r²SCAN", "program": "dft", "known_error": "In our tests of HSE06 on 19 crystals without moments, the electronic permittivity was typically 2% from the measured one, and at worst 35% too low."}, "notes": ["The indices and the reflectance, at normal incidence, hold well below the gap and above the vibrations, and the polarisability is by Clausius and Mossotti's relation.", "Tensors have x along a and y in the plane of a and b, and a Born tensor is that of the atom at its site's listed position, with a row for each direction of the field. An element's sites are numbered in the structure's order.", "The structure's stability wasn't tested in HSE06.", "The remaining notes are on the crystal's structure and ground state.", "The gap in r²SCAN is typically 20 to 30% too narrow, by our tests."], "values": {"electronic_permittivity": 2.78, "refractive_index": 1.67, "principal_refractive_indices": [1.666, 1.666, 1.666], "birefringence": 0.0, "reflectance_below_the_gap": 0.062, "electronic_polarisability_Å3_per_formula_unit": 30.3, "electronic_permittivity_tensor": [[2.78, 0, 0], [0, 2.78, 0], [0, 0, 2.78]], "born_charges_e": [{"site": "Cs", "mean": 1.34}, {"site": "Li", "mean": 1.32}, {"site": "Y", "mean": 3.22}, {"site": "B", "mean": 0.27, "tensor": [[0.38, 0, 0], [0, 0.2, 0], [0, 0, 0.23]]}, {"site": "H1", "mean": -0.32, "tensor": [[-0.18, 0, 0], [0, -0.42, 0.13], [0, 0.18, -0.37]]}, {"site": "H2", "mean": -0.41, "tensor": [[-0.16, 0, 0], [0, -0.7, -0.19], [0, -0.14, -0.37]]}]}, "structure": {"cell": {"a": 11.099}, "sites": [["Cs", "8c", 0.25, 0.25, 0.25], ["Li", "4a", 0, 0, 0], ["Y", "4b", 0.5, 0.5, 0.5], ["B", "24e", 0.2507, 0, 0], ["H", "48h", 0, 0.0911, 0.1909], ["H", "48h", 0, 0.1851, 0.4092]], "relaxed_in": "r²SCAN", "starting_structure": "a calculated one from the Materials Cloud three-dimensional crystals database, as copied in the data set Massive Atomic Diversity"}, "ground_state": {"method": "r²SCAN", "program": "dft", "energy_above_hull_meV_per_atom": 0, "magnetic_order": "none"}, "run_times": {"this_property": ["HSE06 single point (34 atoms, 2×2×2 k-mesh): 8 s on 16 vCPUs (AMD EPYC).", "HSE06 DFPT permittivity and Born charges with their ground state (34 atoms, 2×2×2 k-mesh, further k-points of its own for the field's response): 40 s on 16 vCPUs (AMD EPYC).", "Together these used 13 vCPU-minutes."]}}